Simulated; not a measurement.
{"formula": "SrGaF6", "space_group": "R-3m", "property": "Bader charges", "method": {"name": "r²SCAN, with Bader's analysis of the density", "program": "our DFT code", "known_error": "In our tests on over 100 crystals, our DFT code's and VASP's mean charges of an element differed by 0.01 e in the median, and by about 0.3 e at most, in perchlorates, where our DFT code's match a calculation with all the electrons."}, "notes": ["A Bader charge is not an oxidation state: in a salt it's usually smaller, and in an alloy it also counts how the atoms share the space.", "Our own script averages the atoms' charges, and gives any maximum of the density on a bond between two like atoms of a non-metal or metalloid to those atoms.", "Electrons between the atoms, as in an electride, count as an atom's unless the density has a maximum there.", "The remaining notes are on the crystal's structure and ground state.", "r²SCAN can give a metal moments that are too large, or that the real one lacks, and can choose the wrong order."], "caution": "The crystal's structure or ground state is in some doubt; see the notes after the results.", "values": {"mean_charges_e": {"Sr": 1.78, "Ga": 2.2, "F": -0.66}, "mean_basin_volumes_Å3": {"Sr": 16.2, "Ga": 6.4, "F": 13.1}}, "structure": {"cell": {"a": 7.032, "c": 7.082}, "sites": [["Sr", "3a", 0, 0, 0], ["Ga", "3b", 0, 0, 0.5], ["F", "18h", 0.1216, 0.8784, 0.6639]], "relaxed_in": "r²SCAN", "starting_structure": "a calculated one from the Alexandria database"}, "ground_state": {"method": "r²SCAN", "program": "our DFT code", "energy_above_hull_meV_per_atom": 108, "magnetic_order": "ferromagnetic", "kind_of_order_is_decided_in_this_method": false}, "notes_on_the_results": {"notes": ["The remaining notes are on the crystal's structure and ground state.", "The magnetic order is undecided, since the lowest states are too close to rank with confidence.", "The crystal's carriers and moments are those of holes in its anions' p bands. A functional without exact exchange spreads such holes too far, and so can a hybrid on the same symmetric structure. A real crystal would probably trap them, on single anions or in bonds between two, and not be a magnetic metal."]}, "run_times": {"this_property": ["Our DFT code, r²SCAN single point with Bader charges (8 atoms, 1,024 k-points, spin-polarised): 21 s on 16 vCPUs (AMD EPYC)."]}}